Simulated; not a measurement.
{"formula": "Sr3Ge2B6O16", "space_group": "P-1", "property": "point defect", "of": {"defect": "O vacancy", "site": ["O", "2i", 0.3312, 0.9347, 0.2043]}, "method": {"name": "DD-RSH-CAM supercell at one k-point, with the atoms held where r²SCAN left them after a search in PBEsol, and corrected for its size", "program": "VASP 6.6.1, with our DFT code for the band gap and the permittivities, and pydefect 0.10.1 for the correction", "known_error": "Seven anion vacancies' levels were 0.2 eV from measured ones on average."}, "notes": ["In our tests on nine oxides of Zn, Cd or main-group metals, DD-RSH-CAM's gap was always wider than the measured one, by 0.7 eV on average. So this gap may be too wide, and levels may lie nearer one edge or both than is given.", "The remaining notes are on the crystal's structure and ground state.", "The gap in r²SCAN is typically 20 to 30% too narrow, by our tests."], "caution": "Some of these results are doubtful; see the notes after them.", "values": {"host_band_gap_eV": 8.95, "stable_charges": [2, 0], "further_charges_may_be_stable": true, "transition_levels": [{"charges": "+2/0", "above_valence_band_eV": 5.53, "below_conduction_band_eV": 3.42}]}, "structure": {"cell": {"a": 5.005, "b": 7.343, "c": 8.483, "alpha": 76.49, "beta": 77.2, "gamma": 89.74}, "sites": [["Sr", "1a", 0, 0, 0], ["Sr", "2i", 0.0967, 0.593, 0.7575], ["Ge", "2i", 0.2991, 0.1856, 0.553], ["B", "2i", 0.2707, 0.7422, 0.3042], ["B", "2i", 0.46, 0.3117, 0.9606], ["B", "2i", 0.4611, 0.0903, 0.2409], ["O", "2i", 0.0293, 0.3074, 0.6406], ["O", "2i", 0.1869, 0.3216, 0.9883], ["O", "2i", 0.266, 0.1827, 0.3535], ["O", "2i", 0.2935, 0.9639, 0.6885], ["O", "2i", 0.3312, 0.9347, 0.2043], ["O", "2i", 0.3748, 0.6112, 0.1974], ["O", "2i", 0.3871, 0.704, 0.454], ["O", "2i", 0.409, 0.7719, 0.9147]], "relaxed_in": "r²SCAN", "starting_structure": "a measured one from the Crystallography Open Database"}, "ground_state": {"method": "r²SCAN", "program": "our DFT code", "energy_above_hull_meV_per_atom": 0, "magnetic_order": "none"}, "notes_on_the_results": {"notes": ["Charges from +2 to 0 were calculated, in a supercell of 108 atoms whose images lie 10.2 Å apart. There, at one mean-value k-point, away from Γ, VASP relaxed nine defect structures with PBEsol, and then, with r²SCAN, the best at each charge that the defect held. A relaxation stops, often at its first step in the second functional, once it is predicted to gain under 4 meV more in the first or 8 meV in the second, and that gain is counted. One that runs out of steps may have up to 50 meV left. The size correction (after Kumagai and Oba) uses a static permittivity of 7.4 to 9.2 by axis. Of three sites it is on the one that is lowest at a charge of +2, by 0.13 and 0.86 eV in PBEsol. Its other charges were started only there, and on another site its levels may differ. Of the eight sites that O has, only three were calculated.", "VASP then ran DD-RSH-CAM on three of the defect's structures and on the perfect cell, with the atoms held. Those are the states that were stable in r²SCAN or might become so, and the hybrid hasn't tested any other charge. The valence-band top is the perfect cell's highest level, moved by r²SCAN's step from its k-point to the true top, and the gap of 9.0 eV is DD-RSH-CAM's by our DFT code. DD-RSH-CAM's share of exact exchange falls from 100% at short range to 34% at long range, which is the inverse of the crystal's electronic permittivity, and is half way between at 0.3 Å.", "As the Fermi level rises through the gap, the defect's charge goes from +2 to 0. (+2/0) lies 5.53 eV above the valence-band top and 3.42 eV below the conduction-band bottom. It takes more than one electron at once (negative U), and there the charge +1 lies 0.31 eV higher. No negative state was found to be stable in the gap.", "Counting from the valence-band top, the study from r²SCAN's energies, in HSE06's gap of 6.6 eV, has (+2/0) at 3.82 eV. That puts (+2/0) 2.79 eV below HSE06's conduction-band bottom.", "At a charge of +2, its 2 nearest B (at first 1.45 Å away) move about 0.45 Å outwards. At a charge of 0, its 2 nearest B (at first 1.45 Å away) move about 0.3 Å inwards.", "At a charge of +1, DD-RSH-CAM leaves a force of 1.4 eV/Å, net of any in the perfect cell, on an atom of a localised state that misses being stable by 0.31 eV, so that state might gain up to some tenths of an eV by relaxing.", "No run was made at a negative charge, since the search stops where PBEsol shows no level of the defect's own for more electrons, so such a state isn't ruled out."]}, "run_times": {"this_property": ["Our DFT code, r²SCAN DFPT permittivity and Born charges with their ground state (27 atoms, 36 k-points, further k-points of its own for the field's response): 20 s on 16 vCPUs (AMD EPYC).", "Our DFT code, RPA@r²SCAN dielectric matrix at one q-point with its ground state (27 atoms, 2 k-points, 1,232 empty bands, 150 eV screening cutoff): 34 s on 16 vCPUs (Intel Xeon).", "Our DFT code, DD-RSH-CAM single point (27 atoms, 24 k-points): 83 s on 16 vCPUs (Intel Xeon).", "Our DFT code, DD-RSH-CAM's screened stand-in single point with band energies (27 atoms, 24 k-points, bands at 1 k-point): 1.8 min on 16 vCPUs (Intel Xeon).", "Our DFT code, r²SCAN single point (27 atoms, 36 k-points): 20 s on 4 vCPUs (Intel Xeon).", "Our DFT code, HSE06 single point with band energies (27 atoms, 24 k-points, bands at 1 k-point): 2.9 min on 16 vCPUs (Intel Xeon).", "Our DFT code, r²SCAN single point with band energies (27 atoms, 72 k-points, bands at 4 k-points): 16 s on 16 vCPUs (Intel Xeon).", "Our DFT code, r²SCAN DFPT Γ-point phonons, permittivity and Born charges with their ground state (27 atoms, 36 k-points, further k-points of its own for the field's response): 73 s on 16 vCPUs (AMD EPYC).", "pydefect, finite-size charge corrections, 10 runs: 2 to 4 s each on 4 vCPUs, summing to 23 s.", "Its runs, timed or not, include those on the perfect crystal, and the semilocal search for the defect's structures."]}}